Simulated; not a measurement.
{"series": "H₂ molecules in amorphous In–Ga–Zn oxide (In:Ga:Zn = 3:1:2)", "what_changes": "the site", "about": "These values are gathered from the members' own records, and the series may have further members that aren't given here. A pair of members is compared in the methods that have both. The methods disagree on it if two put it in opposite orders, each by more than any stated margin, and it's otherwise too close to tell if one is within that margin. Signs are counted likewise. A percentage is null where the mean size is within the margin. Agreement between methods doesn't show that they're right.", "quantities": [{"quantity": "the formation energy at charge 0, where H₂ stays whole, in eV", "methods_and_checks": ["Plane-wave PAW DFT, in periodic amorphous cells of about 72 metal atoms that a learned potential quenched and r²SCAN relaxed. r²SCAN found the structures, and the hybrids are single points there. DD-PBE0 has 1/ε∞ of exact exchange, and HISS is a double range-separated hybrid. \"HSE06, relaxed\" is no single point, but has each structure converged again in HSE06. At each charge DFT relaxed starting structures about the site, and for a full shell that stayed there a learned potential proposed more. The lowest form at the site was taken, which needn't be the lowest in the cell. Where hops were searched, it then settled, step by step, into any lower minimum that it reaches with its electrons kept, either over less than 0.2 eV or, if that minimum is no hop away, by a way no higher than its lowest hop. Values are for the settled form unless they say otherwise. Only intact H₂ was searched, and a split pair may lie lower. Its turning is treated as a harmonic vibration, which is crude in a wide void. A formation energy has the Fermi level at the conduction edge, counts O from ½O₂ and H from ½H₂ at rest, and has Kumagai and Oba's correction for a charge's images. A level (q/q′) is the Fermi level at which those charges tie. Levels are counted from the same method's conduction edge in the perfect cell, with its atoms at rest, so a negative one is in the gap and a positive one in the band. A site that has no such form, as one that traps nothing, has no value. From each method's conduction edge, 29 levels lay on average 0.57 eV higher in r²SCAN than in the RPA with G₀W₀'s edge, and 0.40 higher in HSE06 (19 and 14% of G₀W₀'s gap). DD-PBE0's and HISS's differed from the RPA's by 2 and 5% of it (root mean squares), though their gaps are 17% wider. In a larger sample r²SCAN's offset from the RPA was about 60% greater in Ga₂O₃ than in In-rich films, and HSE06's 35% (from seven and eight levels), so both probably understate a fall in levels with Ga. Shallow forms may ionise in a larger cell, and are commonest in films with little Ga. We found no measured energy of H₂ in such a film, so that is unchecked. In crystalline ZnO, r²SCAN's harmonic H–H stretch was 1.4% under the one that measured lines imply."], "members": [{"member": "cell 1, site 106", "r²SCAN": 0.15, "HSE06": 0.26, "DD-PBE0": 0.25, "HISS": 0.19, "HSE06, relaxed": 0.26}, {"member": "cell 2, site 152", "r²SCAN": 0.11, "HSE06": 0.21, "DD-PBE0": 0.2, "HISS": 0.15, "HSE06, relaxed": 0.24}, {"member": "cell 3, site 96", "r²SCAN": -0.1, "HSE06": -0.01, "DD-PBE0": -0.02, "HISS": -0.04, "HSE06, relaxed": -0.01}, {"member": "cell 4, site 153", "r²SCAN": 0.3, "HSE06": 0.41, "DD-PBE0": 0.39, "HISS": 0.33, "HSE06, relaxed": 0.43}, {"member": "cell 5, site 86", "r²SCAN": 0.31, "HSE06": 0.42, "DD-PBE0": 0.41, "HISS": 0.35, "HSE06, relaxed": 0.43}, {"member": "cell 6, site 90", "r²SCAN": 0.01, "HSE06": 0.1, "DD-PBE0": 0.09, "HISS": 0.05, "HSE06, relaxed": 0.11}], "agreement": {"margin": 0.05, "all methods": {"on_each_member's_sign": {"agree": 4, "disagree": 0, "too_close_to_tell": 2}, "on_each_pair's_order": {"agree": 13, "disagree": 0, "too_close_to_tell": 2}}, "HSE06 against r²SCAN": {"on_each_member's_sign": {"agree": 4, "disagree": 0, "too_close_to_tell": 2}, "on_each_pair's_order": {"agree": 13, "disagree": 0, "too_close_to_tell": 2}, "mean_difference": 0.102, "mean_absolute_difference_as_percent_of_the_mean_size": 62.2, "mean_absolute_difference_in_changes_between_members_as_percent_of_their_mean_size": 5.7}, "DD-PBE0 against r²SCAN": {"on_each_member's_sign": {"agree": 4, "disagree": 0, "too_close_to_tell": 2}, "on_each_pair's_order": {"agree": 13, "disagree": 0, "too_close_to_tell": 2}, "mean_difference": 0.09, "mean_absolute_difference_as_percent_of_the_mean_size": 55.1, "mean_absolute_difference_in_changes_between_members_as_percent_of_their_mean_size": 5.4}, "HISS against r²SCAN": {"on_each_member's_sign": {"agree": 4, "disagree": 0, "too_close_to_tell": 2}, "on_each_pair's_order": {"agree": 13, "disagree": 0, "too_close_to_tell": 2}, "mean_difference": 0.0417, "mean_absolute_difference_as_percent_of_the_mean_size": 25.5, "mean_absolute_difference_in_changes_between_members_as_percent_of_their_mean_size": 5.1}, "HSE06, relaxed against r²SCAN": {"on_each_member's_sign": {"agree": 4, "disagree": 0, "too_close_to_tell": 2}, "on_each_pair's_order": {"agree": 13, "disagree": 0, "too_close_to_tell": 2}, "mean_difference": 0.113, "mean_absolute_difference_as_percent_of_the_mean_size": 69.4, "mean_absolute_difference_in_changes_between_members_as_percent_of_their_mean_size": 10.1}}}, {"quantity": "the barrier of the lowest hop found at charge 0 (from H₂ to one H on metal and a hydroxyl), in eV", "methods_and_checks": ["Plane-wave PAW DFT, in periodic amorphous cells of about 72 metal atoms that a learned potential quenched and r²SCAN relaxed. r²SCAN found the structures, and the hybrids are single points there. DD-PBE0 has 1/ε∞ of exact exchange, and HISS is a double range-separated hybrid. \"HSE06, relaxed\" is no single point, but has each structure converged again in HSE06. At each charge DFT relaxed starting structures about the site, and for a full shell that stayed there a learned potential proposed more. The lowest form at the site was taken, which needn't be the lowest in the cell. Where hops were searched, it then settled, step by step, into any lower minimum that it reaches with its electrons kept, either over less than 0.2 eV or, if that minimum is no hop away, by a way no higher than its lowest hop. Values are for the settled form unless they say otherwise. Only intact H₂ was searched, and a split pair may lie lower. Its turning is treated as a harmonic vibration, which is crude in a wide void. A hop moves an O or H by over 1.5 Å to another site, or changes what an H is bonded to. It keeps any trapped electrons at every minimum and saddle on its way, and in r²SCAN has a barrier back of at least 0.15 eV. Its barrier is r²SCAN's highest saddle over the start, with no zero-point energy or correction for images. Where it has several, those within 0.1 eV of that one were tested too, and some lower ones, as where its prefactor is large. Its rate adds the waiting time over any of them that lengthens the wait by a quarter or more in some method. An untested one may still be the slowest. A rate is along that one way, and counts no time in any minimum but the start. A hop's end may fall further. A single hop may be undone, so these aren't the activation energies of diffusion. A hop is a site's lowest of its sort in r²SCAN, even where the defect would sooner ionise. A site has no value where none of that sort was converged, and may have none where its search suggests a lower one, so those that have one needn't be typical. Nor has it one in a method in which the hop is shallow, with a filled level at its start or a counted saddle over the conduction edge or within 0.3 eV of it. Against the RPA at the same structures, 36 barriers of defects with H were on average 12% lower in r²SCAN, and 7 to 8% in HSE06 and DD-PBE0, while HISS's scattered by 12%. For 24 of bare vacancies, the root mean square difference was 5% in HSE06 and DD-PBE0, 10% in r²SCAN and 14% in HISS. Converged again in cells eight times as large, in r²SCAN at the lower cutoff, 61 barriers moved by 0.10 eV (root mean square; 12% of their mean), and most where the defect rearranges the film widely. Nine more had saddles whose filled level lay over r²SCAN's conduction edge or within 0.3 eV of it, and at least four of those ionised. Even with their electrons kept at the defect, the nine fell by 25% on average (17% in HSE06 at those structures), and two by over 75%. We found no measured barrier or rate that is known to be this defect's, so these values are unchecked. Models of films' anneals and transistors' drift that were built on like calculations have missed their tests against measurements."], "members": [{"member": "cell 1, site 106", "r²SCAN": 0.4, "HSE06": 0.38, "DD-PBE0": 0.38, "HISS": 0.41, "HSE06, relaxed": 0.38}, {"member": "cell 2, site 152", "r²SCAN": 0.47, "HSE06": 0.45, "DD-PBE0": 0.45, "HISS": 0.45, "HSE06, relaxed": 0.46}, {"member": "cell 3, site 96", "r²SCAN": 0.51, "HSE06": 0.53, "DD-PBE0": 0.53, "HISS": 0.58, "HSE06, relaxed": 0.54}, {"member": "cell 4, site 153", "r²SCAN": 0.24, "HSE06": 0.34, "DD-PBE0": 0.36, "HISS": 0.54, "HSE06, relaxed": 0.32}, {"member": "cell 5, site 86", "r²SCAN": 0.97, "HSE06": 0.94, "DD-PBE0": 0.95, "HISS": 1.06, "HSE06, relaxed": 0.95}, {"member": "cell 6, site 90", "r²SCAN": 0.71, "HSE06": 0.76, "DD-PBE0": 0.77, "HISS": 0.95, "HSE06, relaxed": 0.76}], "agreement": {"margin": 0.05, "all methods": {"on_each_member's_sign": {"agree": 6, "disagree": 0}, "on_each_pair's_order": {"agree": 10, "disagree": 2, "too_close_to_tell": 3}}, "HSE06 against r²SCAN": {"on_each_member's_sign": {"agree": 6, "disagree": 0}, "on_each_pair's_order": {"agree": 13, "disagree": 0, "too_close_to_tell": 2}, "mean_difference": 0.0167, "mean_absolute_difference_as_percent_of_the_mean_size": 7.3, "mean_absolute_difference_in_changes_between_members_as_percent_of_their_mean_size": 19.5}, "DD-PBE0 against r²SCAN": {"on_each_member's_sign": {"agree": 6, "disagree": 0}, "on_each_pair's_order": {"agree": 13, "disagree": 0, "too_close_to_tell": 2}, "mean_difference": 0.0233, "mean_absolute_difference_as_percent_of_the_mean_size": 7.9, "mean_absolute_difference_in_changes_between_members_as_percent_of_their_mean_size": 21.2}, "HISS against r²SCAN": {"on_each_member's_sign": {"agree": 6, "disagree": 0}, "on_each_pair's_order": {"agree": 10, "disagree": 2, "too_close_to_tell": 3}, "mean_difference": 0.115, "mean_absolute_difference_as_percent_of_the_mean_size": 22.1, "mean_absolute_difference_in_changes_between_members_as_percent_of_their_mean_size": 50.0}, "HSE06, relaxed against r²SCAN": {"on_each_member's_sign": {"agree": 6, "disagree": 0}, "on_each_pair's_order": {"agree": 14, "disagree": 0, "too_close_to_tell": 1}, "mean_difference": 0.0183, "mean_absolute_difference_as_percent_of_the_mean_size": 6.4, "mean_absolute_difference_in_changes_between_members_as_percent_of_their_mean_size": 16.2}}}, {"quantity": "the barrier of the lowest hop found at charge 0 (H₂ moves to another place), in eV", "methods_and_checks": ["Plane-wave PAW DFT, in periodic amorphous cells of about 72 metal atoms that a learned potential quenched and r²SCAN relaxed. r²SCAN found the structures, and the hybrids are single points there. DD-PBE0 has 1/ε∞ of exact exchange, and HISS is a double range-separated hybrid. \"HSE06, relaxed\" is no single point, but has each structure converged again in HSE06. At each charge DFT relaxed starting structures about the site, and for a full shell that stayed there a learned potential proposed more. The lowest form at the site was taken, which needn't be the lowest in the cell. Where hops were searched, it then settled, step by step, into any lower minimum that it reaches with its electrons kept, either over less than 0.2 eV or, if that minimum is no hop away, by a way no higher than its lowest hop. Values are for the settled form unless they say otherwise. Only intact H₂ was searched, and a split pair may lie lower. Its turning is treated as a harmonic vibration, which is crude in a wide void. A hop moves an O or H by over 1.5 Å to another site, or changes what an H is bonded to. It keeps any trapped electrons at every minimum and saddle on its way, and in r²SCAN has a barrier back of at least 0.15 eV. Its barrier is r²SCAN's highest saddle over the start, with no zero-point energy or correction for images. Where it has several, those within 0.1 eV of that one were tested too, and some lower ones, as where its prefactor is large. Its rate adds the waiting time over any of them that lengthens the wait by a quarter or more in some method. An untested one may still be the slowest. A rate is along that one way, and counts no time in any minimum but the start. A hop's end may fall further. A single hop may be undone, so these aren't the activation energies of diffusion. A hop is a site's lowest of its sort in r²SCAN, even where the defect would sooner ionise. A site has no value where none of that sort was converged, and may have none where its search suggests a lower one, so those that have one needn't be typical. Nor has it one in a method in which the hop is shallow, with a filled level at its start or a counted saddle over the conduction edge or within 0.3 eV of it. Against the RPA at the same structures, 36 barriers of defects with H were on average 12% lower in r²SCAN, and 7 to 8% in HSE06 and DD-PBE0, while HISS's scattered by 12%. For 24 of bare vacancies, the root mean square difference was 5% in HSE06 and DD-PBE0, 10% in r²SCAN and 14% in HISS. Converged again in cells eight times as large, in r²SCAN at the lower cutoff, 61 barriers moved by 0.10 eV (root mean square; 12% of their mean), and most where the defect rearranges the film widely. Nine more had saddles whose filled level lay over r²SCAN's conduction edge or within 0.3 eV of it, and at least four of those ionised. Even with their electrons kept at the defect, the nine fell by 25% on average (17% in HSE06 at those structures), and two by over 75%. We found no measured barrier or rate that is known to be this defect's, so these values are unchecked. Models of films' anneals and transistors' drift that were built on like calculations have missed their tests against measurements."], "members": [{"member": "cell 1, site 106", "r²SCAN": 0.5, "HSE06": 0.46, "DD-PBE0": 0.46, "HISS": 0.44, "HSE06, relaxed": 0.46}, {"member": "cell 2, site 152", "r²SCAN": 0.88, "HSE06": 0.85, "DD-PBE0": 0.84, "HISS": 0.82, "HSE06, relaxed": 0.86}, {"member": "cell 3, site 96", "r²SCAN": 1.04, "HSE06": 1.02, "DD-PBE0": 1.0, "HISS": 0.92, "HSE06, relaxed": 1.02}, {"member": "cell 4, site 153", "r²SCAN": 0.5, "HSE06": 0.47, "DD-PBE0": 0.48, "HISS": 0.48, "HSE06, relaxed": 0.45}, {"member": "cell 5, site 86", "r²SCAN": 1.22, "HSE06": 1.23, "DD-PBE0": 1.24, "HISS": 1.28, "HSE06, relaxed": 1.22}, {"member": "cell 6, site 90", "r²SCAN": 1.67, "HSE06": 1.66, "DD-PBE0": 1.66, "HISS": 1.72, "HSE06, relaxed": 1.66}], "agreement": {"margin": 0.05, "all methods": {"on_each_member's_sign": {"agree": 6, "disagree": 0}, "on_each_pair's_order": {"agree": 14, "disagree": 0, "too_close_to_tell": 1}}, "HSE06 against r²SCAN": {"on_each_member's_sign": {"agree": 6, "disagree": 0}, "on_each_pair's_order": {"agree": 14, "disagree": 0, "too_close_to_tell": 1}, "mean_difference": -0.02, "mean_absolute_difference_as_percent_of_the_mean_size": 2.4, "mean_absolute_difference_in_changes_between_members_as_percent_of_their_mean_size": 3.9}, "DD-PBE0 against r²SCAN": {"on_each_member's_sign": {"agree": 6, "disagree": 0}, "on_each_pair's_order": {"agree": 14, "disagree": 0, "too_close_to_tell": 1}, "mean_difference": -0.0217, "mean_absolute_difference_as_percent_of_the_mean_size": 2.9, "mean_absolute_difference_in_changes_between_members_as_percent_of_their_mean_size": 5.0}, "HISS against r²SCAN": {"on_each_member's_sign": {"agree": 6, "disagree": 0}, "on_each_pair's_order": {"agree": 14, "disagree": 0, "too_close_to_tell": 1}, "mean_difference": -0.025, "mean_absolute_difference_as_percent_of_the_mean_size": 6.4, "mean_absolute_difference_in_changes_between_members_as_percent_of_their_mean_size": 15.5}, "HSE06, relaxed against r²SCAN": {"on_each_member's_sign": {"agree": 6, "disagree": 0}, "on_each_pair's_order": {"agree": 14, "disagree": 0, "too_close_to_tell": 1}, "mean_difference": -0.0233, "mean_absolute_difference_as_percent_of_the_mean_size": 2.4, "mean_absolute_difference_in_changes_between_members_as_percent_of_their_mean_size": 4.2}}}]}